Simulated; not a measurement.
{"title": "On bare NiO(100), Ga(CH₃)₃ converts the oxide: one Ni atom leaves with CH₃ ligands, and the rest of the reagent stays", "sort": "conversion", "process": "A model of a step in thermal atomic layer etching. Materials and reagents are varied systematically, so this pair needn't be a known or workable etch.", "surface": "bare NiO(100). The reacting atom is one of the top Ni atoms, chosen for its low coordination. It starts with 5 O as neighbours.", "notation": "Each energy is that of its equation's right side less the left, so it's negative where energy is released. What isn't in square brackets is a gas.", "series": [{"series": "On oxides, Ga(CH₃)₃ converts the oxide: a metal atom leaves with CH₃ ligands, and the rest of the reagent stays", "what_changes": "the surface", "here": "bare NiO(100)"}, {"series": "On the (100) face of a rock-salt oxide, Ga(CH₃)₃ converts the oxide: a metal atom leaves with CH₃ ligands, and the rest of the reagent stays", "what_changes": "the compound", "here": "NiO"}, {"series": "On bare NiO(100), a reagent converts the oxide: one Ni atom leaves with CH₃ ligands, and the rest of the reagent stays", "what_changes": "the reagent", "here": "Ga(CH₃)₃"}, {"series": "On bare NiO(100), M(CH₃)₃ converts the oxide: one Ni atom leaves with CH₃ ligands, and the rest of the reagent stays", "what_changes": "the central atom M", "here": "Ga"}], "method": {"slab": "The slab was cut from the crystal, at r²SCAN+rVV10's lattice, as a stoichiometric and nonpolar one whose ending the learned potential PET-MAD chose. Both its sides were relaxed in r²SCAN+rVV10 before its lowest atoms were held. Its ions start in high spin, in an antiferromagnetic order. The searches for lower electronic states keep that order, and no Hubbard U is used. For this record DFT relaxed all but the 64 held atoms of the slab's 160 (Ni₈₀O₈₀), in a periodic cell of 11.75 by 12.08 Å at 76° (1.38 nm²) that is 27.5 Å high.", "dft": "Plane-wave PAW DFT in our DFT code, with a cutoff of 570 eV (around which the plane waves fade out), the Γ point alone, Gaussian smearing of 0.02 eV and a dipole correction. Each gas is one molecule in a box, at the same cutoff. Structures were converged on r²SCAN+rVV10's own forces, to 0.03 eV/Å unless a doubt says otherwise, by our optimiser, in which a learned potential only chooses the next point. Each energy is then a single point with a search for lower electronic states, magnetic ones included. The values in HSE06-D3(BJ), rev-vdW-DF2, RPBE and ωB97M-V are such single points on r²SCAN+rVV10's structures, and not those methods' own minima or saddles. RPBE has no dispersion term, so can put a state that dispersion binds, as it does a large adsorbed molecule, far too high.", "search": "Each changed surface was searched with the potential PET-MAD-S 1.6, learned from r²SCAN without spin, with D3(BJ) added, in 432 relaxations from random starts, short hot dynamics, ligands placed anew and hops of anions. That potential was shown Mg in place of Ni. The lowest forms were then annealed and ranked again by a second learned potential, for further starts. Only forms in which every ligand is whole and bonded to some metal atom or the new centre, and no other metal atom has moved by over 1.6 Å, were counted. Those counts include a deeper search, from new starts and with more moves of anions, for the surface with 1 Ga in place of its Ni atom, and 1 CH₃ adsorbed. Molecules' shapes and spins were searched with the learned potential OrbMol-v2. DFT relaxed the lowest one or few of each, and its own lowest is given. A lower form may exist."}, "known_errors": ["This sort of step hasn't been checked against measurements on surfaces.", "A search with twice the effort and another seed led DFT to a form of one of the changed surfaces over 0.1 eV lower in 11 of 46 repeated cases (by up to 1.33 eV). Those repeats were made without any deeper search. On halides, slabs with 1.5 to 2.1 times the atoms changed 12 cases' energies by 0.076 eV on average (2.1% of their mean size), and by at most 0.22. VASP, on the same structures and where it found the same total moments, changed 26 cases' energies by 0.035 eV on average (1.3% of their mean size), and by at most 0.18. A finer k-mesh changed 24 cases' energies by 0.007 eV on average (0.2% of their mean size), and by at most 0.08.", "With two or more ligands on the atom, one search alone can miss a far lower form. ", "Molecules and crystals passed our check of the changes between like cases, against measured or tabulated enthalpies, which include the vibrations that these energies lack. r²SCAN+rVV10's mean errors, with their shares of the enthalpies' mean size, were 0.17 eV (5%) for 19 sublimations of halides, 0.10 eV (9%) for 13 gaseous dimers and adducts, 0.31 eV (33%) for 9 gas reactions that each exchange two to four F for Cl (half of it from InF₃ alone) and 0.33 eV (35%) for 4 reactions that form gaseous acetylacetonates. In the first two groups its values mostly lie above the enthalpies. On r²SCAN+rVV10's structures the four shares were 4, 8, 50 and 52% in HSE06-D3(BJ); 11, 10, 39 and 46% in rev-vdW-DF2; 43, 42, 41 and 53% in RPBE; 4, 5, 35 and 24% in ωB97M-V.", "Energies are electronic ones, extrapolated to no smearing, with no zero-point, thermal or entropy terms and no spin–orbit coupling. They hold for this slab and coverage, and the slab's size wasn't varied for this case.", "These are differences between minima. No barrier was calculated, nor any decomposition of the ligands, and each gas is the one written molecule, though some would condense or form larger ones.", "A conversion counts from the free reagent and the bare surface, so it includes the binding of all that stays. The merely adsorbed reagent may lie far lower, so a negative value doesn't show that the oxide is etched."], "values": [{"quantity": "energy of the conversion", "definition": "[the starting surface] + Ga(CH₃)₃ → [the surface with 1 Ga in place of its Ni atom, and 1 CH₃ adsorbed] + Ni(CH₃)₂", "eV": {"r²SCAN+rVV10": 1.21, "HSE06-D3(BJ)": 1.46, "rev-vdW-DF2": 0.3, "RPBE": 0.62, "ωB97M-V": 1.52}, "agreement": "The 4 methods with dispersion agree on the sign, and span 1.22 eV, or 101% of r²SCAN+rVV10's value. RPBE, without dispersion, has the same sign as r²SCAN+rVV10."}], "notes": ["For Ni(CH₃)₂, a form whose total moment is 2 μB larger lies only 0.15 eV higher in r²SCAN+rVV10. The other methods didn't calculate it.", "HSE06-D3(BJ)'s values are less sure, since the program warned of the starting surface and the surface with 1 Ga in place of its Ni atom, and 1 CH₃ adsorbed (dispersion reference change).", "D3's coefficients for Ni switch near these structures, by a step of about 0.07 eV for each such atom, so HSE06-D3(BJ)'s values, and any that build on them, are less sure."], "states": {"about": "All of these are r²SCAN+rVV10's, unless a key names another method. An atom's number is its place in the cell, and a bonded neighbour is any atom within about 1.3 times the sum of the covalent radii. Atoms' moments are Hirshfeld's. A slab's gap and edges are those of the whole thin slab at its k-points, surface states and underside included, so they aren't the material's own. Where a molecule has no bound empty level, its LUMO is a state of its box. The dipole is the whole cell's, and is positive where its positive end is on top. Numbers differ from state to state. Positions are those of the reacting atom, its ligands and their bonded neighbours, or of the atoms around a vacancy, with the vacuum along +z.", "each": [{"state": "the starting surface", "formula": "Ni₈₀O₈₀", "bonded_neighbours_Å": {"Ni76": "O123 2.05, O131 2.07, O142 2.07, O139 2.08, O138 2.08"}, "bonds_that_tie_it_to_the_surface_Å": {"Ni76": [2.05, 2.07, 2.07, 2.08, 2.08]}, "bader_charges_e": {"Ni76": 1.24}, "moments_muB": {"cell": 0.0, "Ni76": -1.6, "sizes on the other Ni": "1.55 to 1.60"}, "gap_eV": {"r²SCAN+rVV10": 1.92, "HSE06-D3(BJ)": 3.71}, "band_edges_from_the_vacuum_eV": {"r²SCAN+rVV10": {"highest_filled": -4.81, "lowest_empty": -2.89}, "HSE06-D3(BJ)": {"highest_filled": -5.58, "lowest_empty": -1.87}}, "dipole_e_Å": 0.0, "positions_Å": "Ni76 4.41 7.27 14.25; O123 4.41 7.30 12.20; O131 2.94 5.81 14.26; O138 2.94 8.74 14.26; O139 5.88 8.74 14.26; O142 5.88 5.81 14.26"}, {"state": "Ga(CH₃)₃", "formula": "GaC₃H₉", "bonded_neighbours_Å": {"Ga1": "C2 1.96, C10 1.96, C6 1.96"}, "bader_charges_e": {"Ga1": 1.31, "C10": -0.41}}, {"state": "the surface with 1 Ga in place of its Ni atom, and 1 CH₃ adsorbed", "formula": "GaNi₇₉CH₃O₈₀", "bonded_neighbours_Å": {"Ga160": "C161 1.97, O141 2.08, O130 2.08, O137 2.08, O138 2.08"}, "bonds_that_tie_it_to_the_surface_Å": {"Ga160": [2.08, 2.08, 2.08, 2.08]}, "ligands'_bonds_to_metal_atoms_Å": ["CH₃: C161–Ga160 1.97"], "bader_charges_e": {"Ga160": 1.75, "C161": -0.38, "sum over the ligands": -0.44}, "moments_muB": {"cell": 2.0, "Ga160": 0.03, "sizes on the other Ni": "1.55 to 1.62"}, "gap_eV": {"r²SCAN+rVV10": 1.88, "HSE06-D3(BJ)": 3.71}, "band_edges_from_the_vacuum_eV": {"r²SCAN+rVV10": {"highest_filled": -4.95, "lowest_empty": -3.06}, "HSE06-D3(BJ)": {"highest_filled": -5.76, "lowest_empty": -2.06}}, "dipole_e_Å": -0.1, "positions_Å": "O130 2.98 5.85 14.25; O137 2.98 8.71 14.25; O138 5.84 8.71 14.25; O141 5.84 5.85 14.25; Ga160 4.41 7.28 14.74; C161 4.41 7.31 16.71; H162 5.29 6.80 17.10; H163 4.42 8.34 17.07; H164 3.52 6.82 17.10"}, {"state": "Ni(CH₃)₂", "formula": "NiC₂H₆", "other_starts_relaxed_by_dft_lie_higher_by_eV": [0.15], "bonded_neighbours_Å": {"Ni1": "C2 1.81, C6 1.81"}, "bader_charges_e": {"Ni1": 0.37, "C2": -0.18, "C6": -0.18}, "homo_lumo_gap_eV": {"r²SCAN+rVV10": 1.86, "HSE06-D3(BJ)": 3.78}, "positions_Å": "Ni1 8.78 7.09 8.49; C2 8.31 8.09 7.06; H3 8.69 7.45 6.24; H4 7.23 8.21 6.97; H5 8.82 9.06 7.04; C6 8.25 7.99 9.97; H7 8.59 7.29 10.75; H8 8.76 8.95 10.08; H9 7.17 8.11 10.02"}]}, "run_times": ["r²SCAN+rVV10 relaxation in our DFT code, with the learned potential PET-MAD choosing the steps, 2 runs (160 to 164 atoms): 346 to 1,825 s each on 16 vCPUs (AMD EPYC, Intel Xeon).", "r²SCAN+rVV10 single point in our DFT code, with a search for lower electronic states, 2 runs (160 to 164 atoms): 182 to 473 s each on 16 vCPUs (AMD EPYC, Intel Xeon).", "search for low forms with the learned potential PET-MAD and D3(BJ), 4 runs (161 to 164 atoms): 1,238 to 3,890 s each on 16 vCPUs (AMD EPYC, Intel Xeon).", "search for low forms with the learned potential PET-MAD and D3(BJ) (160 atoms): 2,071 s on 32 vCPUs (AMD EPYC).", "rev-vdW-DF2 single point in our DFT code, with a search for lower electronic states, 2 runs (160 to 164 atoms): 80 to 170 s each on 16 vCPUs (AMD EPYC, Intel Xeon).", "RPBE single point in our DFT code, with a search for lower electronic states, 2 runs (160 to 164 atoms): 66 to 420 s each on 16 vCPUs (AMD EPYC, Intel Xeon).", "HSE06-D3(BJ) single point in our DFT code, with a search for lower electronic states (160 atoms): 31 s on one H200.", "ωB97M-V single point in our DFT code, with a search for lower electronic states (160 atoms): 80 s on one H200.", "search for a molecule's low forms with the learned potential OrbMol-v2, 2 runs (9 to 13 atoms): 24 to 57 s each on 8 vCPUs (AMD EPYC).", "r²SCAN+rVV10 relaxation of a molecule in our DFT code, with the learned potential OrbMol-v2 choosing the steps, 3 runs (9 to 13 atoms): 18 to 233 s each on 16 vCPUs (AMD EPYC).", "r²SCAN+rVV10 single point of a molecule in our DFT code, with a search for lower electronic states, 3 runs (9 to 13 atoms): 48 to 207 s each on 8 vCPUs (AMD EPYC).", "rev-vdW-DF2 single point of a molecule in our DFT code, with a search for lower electronic states, 2 runs (9 to 13 atoms): 28 to 41 s each on 8 vCPUs (AMD EPYC).", "RPBE single point of a molecule in our DFT code, with a search for lower electronic states, 2 runs (9 to 13 atoms): 14 to 34 s each on 8 vCPUs (AMD EPYC).", "HSE06-D3(BJ) single point of a molecule in our DFT code, with a search for lower electronic states (13 atoms): 14 s on one H200.", "ωB97M-V single point of a molecule in our DFT code, with a search for lower electronic states, 2 runs (9 to 13 atoms): 19 to 29 s each on one H200.", "anneals by molecular dynamics, and relaxations with a learned potential, and not DFT (164 atoms): 118 s on one shared H100.", "HSE06-D3(BJ) single point in our DFT code, with a search for lower electronic states (164 atoms): 36 s on one H100.", "ωB97M-V single point in our DFT code, with a search for lower electronic states (164 atoms): 92 s on one H100.", "HSE06-D3(BJ) single point of a molecule in our DFT code, with a search for lower electronic states (9 atoms): 119 s on 8 vCPUs (AMD EPYC).", "a run of our DFT code that needed more memory (9 atoms): 163 s on 8 vCPUs (AMD EPYC)."]}